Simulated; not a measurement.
{"formula": "BaPtIn4", "space_group": "Pmma", "property": "electric field gradients and quadrupole couplings", "method": {"name": "r²SCAN", "program": "dft", "known_error": "These runs use's own PAW data, which differ from the ground state's."}, "notes": ["The gradients are for atoms at rest. Vzz is the tensor's principal value of largest size. A coupling is the size of eQVzz/h, for the isotope's tabulated quadrupole moment Q (Stone, IAEA, INDC(NDS)-0833, 2021). A site's number counts its element's sites in the structure's order.", "Spin–orbit coupling is left out, which can move the gradients at and beside Pt and In. In our tests it moved some heavy elements' by next to nothing, and Bi's in Bi₂Se₃ by over half.", "We haven't compared a gradient at Pt with measurement, so the known error doesn't cover it."], "caution": "Some of these results are doubtful; see the notes after them.", "structure": {"cell": {"a": 8.588, "b": 4.463, "c": 8.273}, "sites": [["Ba", "2e", 0.25, 0, 0.4016], ["Pt", "2e", 0.25, 0, 0.8145], ["In", "2a", 0, 0, 0], ["In", "2f", 0.25, 0.5, 0.0621], ["In", "4j", 0.0655, 0.5, 0.712]], "relaxed_in": "r²SCAN", "starting_structure": "a calculated one from the Alexandria database"}, "values": {"sites": {"Ba": {"Vzz_1e21_V_per_m2": -5.86, "asymmetry": 0.61, "isotope": "137Ba", "quadrupole_coupling_size_MHz": 33.4, "highest_NQR_line_MHz": 17.7}, "Pt": {"Vzz_1e21_V_per_m2": 4.66, "asymmetry": 0.78, "Vzz_axis": "along c"}, "In1": {"Vzz_1e21_V_per_m2": -22.8, "asymmetry": 0.31, "isotope": "115In", "quadrupole_coupling_size_MHz": 426, "highest_NQR_line_MHz": 70.5}, "In2": {"Vzz_1e21_V_per_m2": 1.17, "asymmetry": 0.82, "isotope": "115In", "quadrupole_coupling_size_MHz": 21.8, "highest_NQR_line_MHz": 3.42}, "In3": {"Vzz_1e21_V_per_m2": 10.3, "asymmetry": 0.31, "isotope": "115In", "quadrupole_coupling_size_MHz": 193, "highest_NQR_line_MHz": 31.8}}}, "ground_state": {"method": "r²SCAN", "program": "dft", "energy_above_hull_meV_per_atom": 53, "magnetic_order": "none"}, "notes_on_the_results": {"notes": ["At Pt, a coarser mesh of k-points changes the gradient by 8%.", "By Löwdin's projections in the DFT code, Pt's d orbitals hold 9.06 electrons, and dxy + dx²−y² − (dxz + dyz)/2 − dz² is −0.05, with z along the axis of Vzz. These counts move charge from anions to cations, so they compare only between sites with like neighbours, and to about 0.03 electron. A positive imbalance makes Vzz more positive, but uneven p orbitals, which aren't counted, often outweigh it.", "The gradient at Pt is what is left of large parts that cancel.", "At Ba, In1, In2 and In3, a coarser mesh of k-points may change the gradient by up to a quarter, or by 0.04 × 10²¹ V/m² where it is small.", "Where the asymmetry is near 1, Vzz's sign and axis say little.", "The remaining notes are on the crystal's structure and ground state.", "Another structure of this formula, one built by analogy with a form of SrPtIn₄, in space group Cmcm, lies 35 meV per atom below the crystal."]}, "run_times": {"this_property": ["r²SCAN single point with electric field gradients (12 atoms, 560 k-points): 2.3 min on 4 vCPUs (Intel Xeon).", "r²SCAN single point with electric field gradients on a coarser k-mesh as a check (12 atoms, 300 k-points): 74 s on 4 vCPUs (Intel Xeon).", "r²SCAN single point (12 atoms, 300 k-points): 19 s on 16 vCPUs (Intel Xeon).", "Together these used 19 vCPU-minutes."]}}